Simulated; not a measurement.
{"formula": "Th3As4", "space_group": "I-43d", "property": "piezoelectric response", "method": {"name": "r²SCAN+rVV10, from the Berry phases and stresses of strained cells, the Born charges and the vibrations at Γ, at 0 K, with the response to a field in r²SCAN", "program": "dft", "known_error": "In our tests of r²SCAN on three crystals like wurtzite, d₃₃ was 2 to 20% from the measured one, and a soft crystal's coefficients, or those whose electrons' and atoms' parts largely cancel, can be much further off."}, "notes": ["The coefficients are the independent ones of one domain, in Voigt's notation, with x along a and y in the plane of a and b. e is for a held strain, and d for a free crystal. Both change sign in the inverted crystal.", "The values leave out spin–orbit coupling.", "The remaining notes are on the crystal's structure and ground state.", "With spin–orbit coupling a gap in r²SCAN+rVV10 is usually too narrow, so it needn't be nearer the real one than the gap without."], "caution": "The crystal's structure or ground state is in some doubt; see the notes after the results.", "values": {"largest_longitudinal_e_C_per_m2": 0.47, "largest_longitudinal_d_pC_per_N": 4.3, "largest_shear_d_pC_per_N": 7.5, "size_of_hydrostatic_d_pC_per_N": 0.0, "largest_longitudinal_g_mV_m_per_N": 14.4, "largest_thickness_coupling_k2_percent": 0.4, "largest_shear_thickness_coupling_k2_percent": 1.0, "largest_clamped_film_e31f_C_per_m2": 0.47, "largest_harvesting_figure_GPa": 0.76, "e_C_per_m2": {"e14": -0.41}, "d_pC_per_N": {"d14": -7.5}, "elastic_constants_GPa": {"C11": 187, "C12": 63.5, "C44": 54.8}}, "structure": {"cell": {"a": 8.872}, "sites": [["Th", "12a", 0.375, 0, 0.25], ["As", "16c", 0.0782, 0.0782, 0.0782]], "relaxed_in": "r²SCAN+rVV10", "starting_structure": "a calculated one from the Materials Project"}, "ground_state": {"method": "r²SCAN+rVV10", "program": "dft", "energy_above_hull_meV_per_atom": 0, "magnetic_order": "none"}, "notes_on_the_results": {"notes": ["The longitudinal e is largest in size along [111], at −0.47 C/m². Of that, −0.37 comes from the electrons with the atoms held, and −0.10 from the atoms' shifts, to which the vibration at 158 cm⁻¹ (72% As and 28% Th, by kinetic energy) gives −0.37.", "A plate's most nearly longitudinal thickness vibration has a coupling k² of up to 0.4%, with the plate's normal along [111]. Along it, the static permittivity with the cell held is 33.3, and the stiffness against stretching is 178 GPa. A shear thickness vibration's k² is up to 1.0%, with the normal along [110]. Its motion is along (x, y, z) = (0.00, 0.00, 1.00), with an e of 0.41 C/m² in size and a stiffness at zero field of 54.8 GPa. The static permittivity along that normal is 33.3.", "In a film that its substrate holds in the plane, the transverse coefficient e₃₁,f, which is the charge on its faces for a stretch in the plane, is up to 0.47 C/m² in size, with the film's normal along (x, y, z) = (0.42, 0.42, 0.81). With that normal, e₃₁,f is +0.47 C/m² for a stretch along (x, y, z) = (0.71, −0.71, 0.00), against +0.15 for one across that. Of the +0.47, +0.37 comes from the electrons with the atoms held, and +0.10 from the atoms' shifts, to which the vibration at 158 cm⁻¹ (72% As and 28% Th, by kinetic energy) gives +0.37. The harvesting figure e₃₁,f²/ε is up to 0.76 GPa, with the normal along (x, y, z) = (0.42, 0.42, 0.81), where the film's relative permittivity is 33.5.", "In size, the largest longitudinal d is 4.3 pC/N, along [111]. The largest voltage coefficient g of a plate with electrodes on its faces, which is d over the free crystal's permittivity, both along its normal, is 14.4 mV m/N, along [111]. The largest shear coefficient of any cut is 7.5 pC/N in size, with the field along [001], and the shear in the plane normal to the field. The crystal isn't polar, so an equal pressure on all sides gives no polarisation.", "The remaining notes are on the crystal's structure and ground state.", "At its size, the gap in r²SCAN+rVV10 is typically 20 to 40% too narrow, by our tests, and can be under half the real one."]}, "run_times": {"this_property": ["r²SCAN+rVV10 finite-difference Γ-point phonons with their ground state (14 atoms, 5×5×5 k-mesh): 89 s on 16 vCPUs (AMD EPYC).", "r²SCAN DFPT permittivity and Born charges with their ground state (14 atoms, 5×5×5 k-mesh, further k-points of its own for the field's response): 34 s on 16 vCPUs (AMD EPYC).", "r²SCAN+rVV10 single point with Berry-phase polarisation (14 atoms, 6×6×6 k-mesh): 32 s on 4 vCPUs (AMD EPYC).", "r²SCAN+rVV10 single point with Berry-phase polarisation, 2 runs (14 atoms, 6×6×6 k-mesh): 23 to 35 s each on 16 vCPUs (AMD EPYC).", "Together these used 50 vCPU-minutes."]}}